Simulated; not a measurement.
{"formula": "GaAl2P3", "space_group": "Cc", "property": "point defect", "of": {"defect": "Si on Al's site", "site": ["Al", "4a", 0.4996, 0.0834, 0.5]}, "method": {"name": "HSE06 supercell at one k-point, with the atoms held where r²SCAN left them after a search in PBEsol, and corrected for its size", "program": "VASP 6.6.1, with our DFT code for the band gap and the permittivities, and pydefect 0.10.1 for the correction", "known_error": "Twenty donors' levels were 0.13 eV from measured ones on average, but the eight deeper than 0.1 eV were 0.3 off and the worst 1.2."}, "notes": ["Only the nearest neighbours are listed, so longer bonds may be left out.", "A shallow level's depth isn't the hybrid's own, since the model takes its mass and permittivity from the study in r²SCAN.", "The remaining notes are on the crystal's structure and ground state.", "The gap in r²SCAN is typically 20 to 30% too narrow, by our tests."], "caution": "Some of these results are doubtful; see the notes after them.", "values": {"host_band_gap_eV": 2.29, "stable_charges": [1, 0], "transition_levels": [{"charges": "+1/0", "above_valence_band_eV": 2.24, "below_conduction_band_eV": 0.05, "kind": "shallow donor"}]}, "structure": {"cell": {"a": 6.702, "b": 11.606, "c": 6.701, "beta": 109.48}, "sites": [["Ga", "4a", 0, 0.083, 0], ["Al", "4a", 0.0002, 0.2499, 0.5001], ["Al", "4a", 0.4996, 0.0834, 0.5], ["P", "4a", 0.3749, 0.4168, 0.1252], ["P", "4a", 0.3752, 0.2503, 0.6251], ["P", "4a", 0.3749, 0.0834, 0.125]], "relaxed_in": "r²SCAN", "starting_structure": "a calculated one from the Alexandria database"}, "ground_state": {"method": "r²SCAN", "program": "our DFT code", "energy_above_hull_meV_per_atom": 3, "magnetic_order": "none"}, "notes_on_the_results": {"notes": ["Charges from +1 to −1 were calculated, in a supercell of 48 atoms whose images lie 10.2 Å apart. There, at one mean-value k-point, away from Γ, VASP relaxed 13 defect structures with PBEsol, and then, with r²SCAN, the best at each charge that the defect held. A relaxation stops, often at its first step in the second functional, once it is predicted to gain under 4 meV more in the first or 8 meV in the second, and that gain is counted. One that runs out of steps may have up to 50 meV left. The size correction (after Kumagai and Oba) uses a static permittivity of 10.1. Of two sites it is on the one that is lowest at a charge of +1, by 0.00 eV in PBEsol. Its other charges were started only there, and on another site its levels may differ.", "VASP then ran HSE06 on two of the defect's structures and on the perfect cell, with the atoms held. Those are the states that were stable in r²SCAN or might become so, and the hybrid hasn't tested any other charge. The valence-band top is the perfect cell's highest level, moved by r²SCAN's step from its k-point to the true top, and the gap of 2.3 eV is HSE06's by our DFT code.", "As the Fermi level rises through the gap, the defect's charge goes from +1 to 0. (+1/0) is shallow: no deeper state of its electron was found, and a hydrogen-like model with a calculated band mass of 0.35 free-electron masses binds it by roughly 0.047 eV. No negative state was found to be stable in the gap.", "Counting from the valence-band top, the study from r²SCAN's energies, in the same gap, has (+1/0) shallow, about 0.047 eV from the conduction-band bottom by a hydrogen-like model.", "At a charge of +1, it has 4 P at 2.29 Å, where Al had 4 P at 2.37 Å.", "In HSE06 some of the charge is in a band at a charge of 0, so that state is left out.", "These further numbers aren't settled. A state at a charge of 0 isn't counted, since some of the charge is in a band. If it is counted, then by HSE06's own states, at +1 and 0, (+1/0) lies 0.01 eV inside the conduction band. The energy of so spread an electron depends on the cell. At its one k-point, the perfect crystal's lowest empty level lies 0.43 eV above the conduction-band bottom, and the electron gains up to 0.13 eV by exchange with itself."]}, "run_times": {"this_property": ["Our DFT code, r²SCAN single point (12 atoms, 36 k-points): 8 s on 4 vCPUs (AMD EPYC).", "Our DFT code, HSE06 single point with band energies (12 atoms, 36 k-points, bands at 2 k-points): 63 s on 16 vCPUs (AMD EPYC).", "Our DFT code, r²SCAN single point with band energies (12 atoms, 84 k-points, bands at 4 k-points): 11 s on 4 vCPUs (AMD EPYC).", "Our DFT code, r²SCAN DFPT Γ-point phonons, permittivity and Born charges with their ground state (12 atoms, 4×4×4 k-mesh, 6×6×6 k-mesh for the density and further k-points of its own for the field's response): 83 s on 16 vCPUs (AMD EPYC).", "pydefect, finite-size charge corrections, 13 runs: 1 to 3 s each on 4 vCPUs, summing to 26 s.", "Its runs, timed or not, include those on the perfect crystal, and the semilocal search for the defect's structures."]}}